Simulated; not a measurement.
{"reaction": "Co(acac)2 → Co(acac) + acac", "what": "Loss of acac from bis(acetylacetonato)cobalt as a radical, in the gas", "ligands": {"acac": "acetylacetonato"}, "about": "Each species is calculated as one uncharged molecule in vacuum, in its lowest form found, whatever its form in a real solid, liquid or vapour. Molecules are chosen to fill series, and some have never been made.", "series": ["Loss of acac from M(acac)2 as a radical, in the gas", "Loss of X from CoX2 as a radical, in the gas"], "method": {"program": "The DFT code, in Gaussian basis sets, with all electrons and scalar relativity (X2C).", "structures": "Shapes, conformers and spins were searched with the learned potential OrbMol-v2. The lowest few of each spin were then relaxed in PBE0-D3(BJ), which also gave the harmonic vibrations. That used x2c-TZVPPall on C and H, and the energies' basis on other atoms.", "energies": "Single points on those structures, each with a search for lower electronic states, in x2c-TZVPPall (quadruple zeta from K on) with added diffuse functions, and with no counterpoise correction. Open shells are unrestricted, and so is a singlet where that lowers it. Each species has the spin that is lowest in ωB97M-V, which is the main method. ωB97M(2) is a double hybrid. Its second-order term can fail badly for a partly filled d shell, above all in the first row.", "thermal_terms": "An ideal gas at 1 bar, of rigid rotors with PBE0-D3(BJ)'s unscaled harmonic vibrations. The entropy of modes under about 100 cm⁻¹ is damped by Grimme's formula. Only one conformer counts, so entropies and free energies of floppy molecules are rough. All the methods share these terms, and the spin–orbit shift.", "charges_and_bond_orders": "Intrinsic charges and spin populations come from the DFT code's own form of intrinsic atomic orbitals, and bond orders are Wiberg–Mayer indices in similar orbitals.", "spin_orbit_coupling": "Only degenerate radicals' first-order lowering is counted, from their PBE0 orbitals, or for a free atom from the DFT code's built-in PBE atom."}, "check_against_measurements": "This reaction counts as unchecked, as the check had too few cases like it. On 30 measured transition metals' bond enthalpies (nearly all to F, Cl or methyl, and none of them to Zr or Hf), ωB97M-V is off by a mean of 18 kJ/mol (4.8%), and passes the marks that were set beforehand.", "check_of_the_search": "Of 139 random reactions that were searched again, with 2.5 times the effort and other random starts, 0 of 263 species and 2 of 32 saddles came out over 4 kJ/mol lower. The largest fall in a barrier was 41 kJ/mol (13%). The reaction enthalpies moved by a mean of 0.1 kJ/mol (0.04%). That leaves out 1 whose repeat hadn't ended.", "products_less_reactants": {"enthalpy_at_298_K_kJ_per_mol": {"ωB97M-V": 439.8, "PBE0-D3(BJ)": 443.5, "r²SCAN-D4": 434.2, "ωB97M(2)": 424.8}, "agreement": "The 4 values agree on its sign. They span 19 kJ/mol, or 4% of ωB97M-V's.", "its_parts_kJ_per_mol": {"ωB97M-V electronic energy": 451.2, "spin–orbit shift": 0.0, "PBE0-D3(BJ) zero-point energy": -12.7, "heating to 298 K": 1.2}, "PBE0-D3(BJ)_entropy_at_298_K_J_per_mol_K": 212, "ωB97M-V_Gibbs_energy_at_1_bar_kJ_per_mol": {"298 K": 376, "500 K": 332, "700 K": 288}, "D3(BJ)_dispersion's_part_of_PBE0's_value_kJ_per_mol": 9.6}, "the_broken_bond_in_PBE0-D3(BJ)": {"ligand": "acac", "binds": "by 2 of its 2 possible donor atoms", "distances_Å": {"Co–O": [1.932, 1.932]}, "sum_of_those_bonds'_orders": 0.61, "ligand's_intrinsic_charge_e": -0.68, "ligand's_Bader_charge_e": -0.7, "electronic_energy_to_part_the_unrelaxed_fragments_kJ_per_mol": 525, "their_relaxation_afterwards_kJ_per_mol": {"the rest": -12, "the ligand": -58}}, "ceilings_on_the_rate": {"method": "A rough ceiling, as no path was searched: the equilibrium constant, times the rate at which the two products would rejoin if every collision of hard spheres 5 Å across did so, and at most kT/h. A barrier to rejoining, a change of spin or the need to line up makes the real rate lower, perhaps by powers of ten. It's the forward rate alone, in the high-pressure limit, so a small molecule at a reactor's pressure can be far slower, and a surface far faster. The rates aren't checked against measurements, and an error of 10 kJ/mol changes one 8-fold at 300 °C. The methods share their entropies, whose error can be tenfold too, and isn't in the spread.", "200 °C": {"log10_of_the_rate_per_s": {"ωB97M-V": -27.6, "PBE0-D3(BJ)": -28.0, "r²SCAN-D4": -27.0, "ωB97M(2)": -26.0}, "spread_across_methods_in_powers_of_ten": 2.1, "in_ωB97M-V": {"set_by": "the products' parting", "ΔH_kJ_per_mol": 438, "log10_of_the_prefactor_of_exp(−ΔH/RT)_per_s": 20.8}}, "300 °C": {"log10_of_the_rate_per_s": {"ωB97M-V": -19.2, "PBE0-D3(BJ)": -19.5, "r²SCAN-D4": -18.6, "ωB97M(2)": -17.8}, "spread_across_methods_in_powers_of_ten": 1.7, "in_ωB97M-V": {"set_by": "the products' parting", "ΔH_kJ_per_mol": 437, "log10_of_the_prefactor_of_exp(−ΔH/RT)_per_s": 20.7}}, "400 °C": {"log10_of_the_rate_per_s": {"ωB97M-V": -13.2, "PBE0-D3(BJ)": -13.5, "r²SCAN-D4": -12.8, "ωB97M(2)": -12.1}, "spread_across_methods_in_powers_of_ten": 1.5, "in_ωB97M-V": {"set_by": "the products' parting", "ΔH_kJ_per_mol": 436, "log10_of_the_prefactor_of_exp(−ΔH/RT)_per_s": 20.6}}}, "species": [{"species": "Co(acac)2", "name": "bis(acetylacetonato)cobalt", "formula": "C10H14CoO4", "spin": "quartet", "⟨S²⟩_in_ωB97M-V": 3.758, "spins_tried": ["doublet", "quartet"], "electronic_energies_of_other_low_spins_over_this_one_kJ_per_mol": {"doublet": {"ωB97M-V": 42.2, "PBE0-D3(BJ)": 52.7, "r²SCAN-D4": 17.3, "ωB97M(2)": 10.4}}, "starts_relaxed": {"by the learned potential": 66, "by DFT, until clearly higher": 2}, "in_PBE0-D3(BJ)": {"bonds_to_the_centre": [{"ligand": "acac", "count": 2, "binds": "by 2 of its 2 possible donor atoms", "distances_Å": {"Co–O": [1.932, 1.932]}, "sum_of_those_bonds'_orders": 0.61, "ligand's_intrinsic_charge_e": -0.68}], "angles_degrees": {"O–Co–O": [96, 116, 117]}, "centre's_charge_e": {"intrinsic": 1.36, "Bader": 1.41}, "centre's_intrinsic_spin_population": 2.72, "dipole_moment_D": 0.0, "highest_filled_level_eV": -6.49, "orbital_gap_eV": 5.32, "zero_point_energy_kJ_per_mol": 593.3, "entropy_at_298_K_J_per_mol_K": 562, "strongest_harmonic_infrared_bands_[cm⁻¹,km/mol]": [[1448, 461], [1474, 150], [1504, 303], [1573, 862], [1636, 1092]], "atoms_Å": "Co 0.000 0.000 0.000; C -3.688 1.857 0.761; C -2.562 1.208 0.014; O -1.572 0.858 0.723; C -2.676 1.035 -1.371; C -1.719 0.449 -2.207; C -2.001 0.344 -3.675; O -0.600 -0.018 -1.836; H -3.310 2.741 1.278; H -4.049 1.169 1.528; H -4.513 2.141 0.112; H -3.585 1.387 -1.836; H -1.955 -0.706 -3.973; H -1.216 0.867 -4.227; H -2.970 0.756 -3.946; C 1.794 -3.329 1.826; C 1.615 -1.944 1.280; O 0.481 -1.707 0.767; C 2.676 -1.035 1.370; C 2.666 0.288 0.913; C 3.895 1.129 1.089; O 1.691 0.867 0.345; H 1.619 -4.052 1.027; H 1.038 -3.509 2.592; H 2.783 -3.488 2.249; H 3.585 -1.386 1.836; H 4.702 0.593 1.583; H 4.234 1.473 0.109; H 3.638 2.017 1.669"}}, {"species": "Co(acac)", "name": "(acetylacetonato)cobalt", "formula": "C5H7CoO2", "spin": "triplet", "⟨S²⟩_in_ωB97M-V": 2.095, "spins_tried": ["singlet", "triplet", "quintet"], "electronic_energies_of_other_low_spins_over_this_one_kJ_per_mol": {"quintet": {"ωB97M-V": 46.6, "PBE0-D3(BJ)": 28.5, "r²SCAN-D4": 47.3, "ωB97M(2)": 60.4}, "broken-symmetry singlet (a mixture of spins, with ⟨S²⟩ = 0.86 in ωB97M-V)": {"ωB97M-V": 54.8, "PBE0-D3(BJ)": 55.9, "r²SCAN-D4": 55.6, "ωB97M(2)": 41.3}}, "starts_relaxed": {"by the learned potential": 58, "by DFT, until clearly higher": 3}, "in_PBE0-D3(BJ)": {"bonds_to_the_centre": [{"ligand": "acac", "count": 1, "binds": "by 2 of its 2 possible donor atoms", "distances_Å": {"Co–O": [1.869, 1.877]}, "sum_of_those_bonds'_orders": 0.73, "ligand's_intrinsic_charge_e": -0.69}], "angles_degrees": {"O–Co–O": [109]}, "centre's_charge_e": {"intrinsic": 0.69, "Bader": 0.74}, "centre's_intrinsic_spin_population": 1.93, "dipole_moment_D": 1.04, "highest_filled_level_eV": -4.85, "orbital_gap_eV": 3.44, "zero_point_energy_kJ_per_mol": 294.9, "entropy_at_298_K_J_per_mol_K": 401, "strongest_harmonic_infrared_bands_[cm⁻¹,km/mol]": [[1439, 334], [1469, 79], [1494, 106], [1557, 387], [1593, 235]], "atoms_Å": "Co 0.000 0.000 0.000; C -3.271 2.374 0.386; C -2.324 1.212 0.425; O -1.167 1.458 -0.062; C -2.771 0.001 0.972; C -2.087 -1.220 1.126; C -2.810 -2.375 1.753; O -0.887 -1.458 0.781; H -3.396 2.698 -0.649; H -2.832 3.211 0.932; H -4.245 2.137 0.809; H -3.791 0.007 1.329; H -2.831 -3.210 1.049; H -2.257 -2.711 2.632; H -3.829 -2.125 2.041"}}, {"species": "acac", "name": "the neutral radical of the acetylacetonato ligand", "formula": "C5H7O2", "smiles": "CC(=O)C=C(C)[O]", "spin": "doublet", "⟨S²⟩_in_ωB97M-V": 0.77}], "run_times": ["search over shapes, conformers and spins, with the learned potential OrbMol-v2, 3 runs (14 to 29 atoms): 49 to 329 s each on 4 vCPUs (AMD EPYC).", "PBE0-D3(BJ) relaxations and vibrations, in the DFT code (29 atoms): 1,467 s on 16 vCPUs (AMD EPYC).", "single points in four functionals, with PBE0's charges and bond orders, in the DFT code, 2 runs (29 atoms): 414 to 550 s each on 16 vCPUs (AMD EPYC).", "PBE0-D3(BJ) relaxations and vibrations, in the DFT code (15 atoms): 1,517 s on 8 vCPUs (AMD EPYC).", "single points in four functionals, with PBE0's charges and bond orders, in the DFT code, 3 runs (15 atoms): 651 to 785 s each on 8 vCPUs (AMD EPYC).", "PBE0-D3(BJ) relaxations and vibrations, in the DFT code (14 atoms): 62 s on 4 vCPUs (AMD EPYC).", "single points in four functionals, with PBE0's charges and bond orders, in the DFT code (14 atoms): 60 s on 4 vCPUs (AMD EPYC).", "PBE0-D3(BJ) single points of the two unrelaxed fragments, in the DFT code (15 atoms): 43 s on 8 vCPUs (AMD EPYC)."]}